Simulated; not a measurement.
{"formula": "VMoPt2", "space_group": "P4/mmm", "property": "optical response and colour of a metal", "method": {"name": "r²SCAN", "program": "dft", "known_error": "In our tests on 21 metals, its reflectance near 633 nm missed the measured one by 4 percentage points in the median, but by 19 to 28 in copper, TiN and AuAl₂, and in an earlier test by 38 in VN."}, "notes": ["The spectrum is that of independent particles, without local fields or spin–orbit coupling. The free electrons' damping isn't calculated, but taken as 0.1 eV. The transitions between bands are smeared by 0.1 eV, and their lifetimes, which would smooth peaks and dips, are left out.", "A reflectance is a flat surface's at normal incidence, and the colour is that of its mirror reflection in daylight. They and ε are means over polarisations. The film is free-standing and has that mean ε, and the sunlight is AM1.5G. The sphere is far smaller than the wavelength, and a value for a range is a mean over photon energy.", "These are the figures of the magnetic order that is given, and can change much with that order. The plasma energy and colour can be far off if the moments are false.", "The lowest plasmon is taken as the first energy at which ε₁ rises through zero with an ε₂ under 2, or under 5 if that zero is sharp.", "The remaining notes are on the crystal's structure and ground state.", "r²SCAN can give a metal moments that are too large, or that the real one lacks, and can choose the wrong order."], "values": {"unscreened_plasma_energy_of_free_electrons_eV": 4.96, "least_unscreened_plasma_energy_over_polarisations_eV": 4.66, "polarisation_of_plasmon_and_onset": "along c", "lowest_plasmon_eV": null, "interband_onset_eV": null, "reflectance_percent": {"450 nm": 62, "550 nm": 63, "633 nm": 63, "650 nm": 63}, "permittivity_at_633_nm": {"ε1": 4.0, "ε2": 41}, "interband_ε2": {"0.5 eV": 35, "0.75 eV": 50, "1 eV": 41, "1.25 eV": 40, "1.5 eV": 43, "2 eV": 40, "3 eV": 25, "5 eV": 9.9}, "colour_CIELAB": {"L*": 83, "a*": -1, "b*": 1, "C*": 1}, "sunlight_absorbed_by_an_opaque_piece_percent": 36, "daylight_through_a_10_nm_film_percent": 10, "width_of_hyperbolic_range_eV": 0.0, "absorption_of_a_small_sphere_in_water_um2_per_um3": {"400 to 700 nm": 8.4, "700 to 1350 nm": 3.2}, "mean_interband_ε2_from_800_to_2500_nm": 42}, "structure": {"cell": {"a": 3.819, "c": 4.033}, "sites": [["V", "1a", 0, 0, 0], ["Mo", "1c", 0.5, 0.5, 0], ["Pt", "2e", 0, 0.5, 0.5]], "relaxed_in": "r²SCAN", "starting_structure": "a calculated one from the Alexandria database"}, "ground_state": {"method": "r²SCAN", "program": "dft", "energy_above_hull_meV_per_atom": 58, "magnetic_order": "ferrimagnetic"}, "notes_on_the_results": {"notes": ["The free electrons' plasma energy is 4.96 eV (4.7 across c and 5.5 along c). The plasmon is given for light polarised along c, where the crystal conducts best. That polarisation's ε₁ first rises through zero at 1.37 eV, but with an ε₂ of 30 that is too damped to count as a plasmon. That polarisation has no plasmon up to 24 eV.", "Up to 8 eV, the mean ε₂ of the transitions between bands has a local peak of 50 at 0.8 eV. For light polarised along c, the ε₂ of the transitions between bands is already over 1 at 0.3 eV, the lowest energy that is looked at, so no onset is given.", "At 633 nm, depending on the polarisation, it reflects 65% across c and 58% along c, a contrast of 7 points.", "The absorption of a small sphere of it in water has no strong, clear peak between 0.5 and 5 eV, but rises to 51 μm² per μm³ by 5 eV. The sphere's plasmon needs ε₁ near −3.5 and a small ε₂.", "From 0.57 eV to 1.36 eV, ε₁ is negative for one polarisation and positive for another, and that is the widest of several such stretches. But to count as hyperbolic it has to be larger in size than ε₂ in both, and no such range is 0.05 eV wide. Within that stretch it comes nearest at 0.68 eV, where ε is 18 + 57i across c and −34 + 46i along c."]}, "run_times": {"this_property": ["r²SCAN single point with independent-particle optics (4 atoms, 3,456 k-points, 72 bands, k·p interpolation between the k-points, spin-polarised): 2.0 min on 4 vCPUs (AMD EPYC)."]}}